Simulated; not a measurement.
{"fragment": "Si2Cl6", "formula": "Si2Cl6", "covered_by": "F*, 8 in the cell, or 5.1 a nm²", "face": "IrSi(011)", "about": "Part of a network of reactions for the thermal atomic layer deposition of IrSi on itself. The slab was cut from the crystal at rev-vdW-DF2's lattice (a = 5.556, b = 3.295, c = 6.265 Å), and is 7.4 Å thick, with its lowest 50% of atoms held and Si outermost. In rev-vdW-DF2 it had the lowest surface energy, by only 1 to 3%, of 38 endings of 9 low-index faces that aren't polar, each in its smallest cell, at chemical potentials midway between those of the film's equilibria with its two neighbouring solids. In rev-vdW-DF2's tests of this slab with Cl, CO and an adatom, a finer k-mesh than the energies' moved an energy of adsorption by up to 0.03 eV (1.6%), and more held layers by 0.07 eV (4.1%), where the percentages are of those energies' mean size.", "method": "Plane-wave PAW DFT in our DFT code. rev-vdW-DF2 made the structures and vibrations, from starts that learned potentials proposed, and r²SCAN+rVV10, optB88-vdW and RPBE are single points on those structures. optB88-vdW is close kin to rev-vdW-DF2, so their agreement shows little. RPBE has no dispersion, so it binds large fragments too weakly, to the slab and to each other. A star marks what is adsorbed. Energies are electronic, with no zero-point energy unless they say so. PET-MAD ran with D3 dispersion. The slab is Ir48Si48, with its lowest 48 atoms held, in a cell of 1.57 nm² by 30 Å, with a dipole correction. Its k-mesh is 2×2 shifted for structures and 2×2 shifted for energies, which are extrapolated from a Gaussian smearing of 0.2 eV. Each energy had a search for lower electronic states. rev-vdW-DF2's also tested for a magnet, and the other methods have spin only where it found one. In a bond or a structure the slab's atoms are marked (s) and the layer's (l), and z is from the slab's highest atom under the layer alone. Atoms count as bonded within 1.22 times the sum of their covalent radii plus 0.1 Å, and hollows of different stacking aren't told apart. Wavenumbers are with the slab held still, so by the reduced mass the stretch of a bond to one of its atoms is too low, by up to about half where that atom is much the lighter. The layer is held still too, so the stretch of a heavy atom's bond to one of its light atoms can be several times too low. The layer's copies are spectators, and whatever the equation names is added to them. Every structure has that same count, which stay whole on the slab but are arranged anew, and its energy is taken against the layer alone, as its own search arranged it, which needn't be the lowest way. What is added can squeeze the spectators into the rest of a small cell, which can cost more than on a wide face at this coverage. Only a metal atom that is added, bare or in a complex, may bond to spectators, and not if one of its ligands is their like. Any other bond to one counts as another species, and so as another step. Whether such a layer would form, or last at a process's temperature, isn't tested here.", "the_layer_alone_in_rev-vdW-DF2": {"copies_by_their_bonds": {"F to 1 Si": 8}}, "known_errors": ["Against 9 binding energies of H, O and small molecules on Ru, Rh and Ir, derived from measurements, the mean absolute error was 0.33 eV (29% of the mean size) in rev-vdW-DF2, 0.49 (43%) in r²SCAN+rVV10, 0.33 (29%) in optB88-vdW and 0.29 (25%) in RPBE. In rev-vdW-DF2, all of them were too strong. RPBE's error is mostly that of NH₃ and two alkanes, which it binds too weakly or not at all. In rev-vdW-DF2, 7 differences between them of over 0.2 eV (0.61 on average) were 25% off, and 100% had the right sign. So rev-vdW-DF2 missed our pass mark (0.2 eV and 25%, with differences under 50% off and 85% right in sign). Trends between faces are barely tested. No measured case had a halogen, a precursor or a large ligand, or was on Mo or a compound.", "That check is of clean faces. Among spectators only two values were checked, water's binding among O on Ru and CO's barrier to burning among O on Rh (with 0.44 of a layer, against the measured 0.5), and the mean absolute error was 0.18 eV (20% of the mean size) in rev-vdW-DF2, 0.33 (37%) in r²SCAN+rVV10, 0.18 (21%) in optB88-vdW and 0.27 (30%) in RPBE. These are too few for a pass.", "A lower arrangement may exist. A fragment that is no step's reactant has seldom had such a start.", "Of 161 random states and tops on covered faces, a search twice as long from another seed found one lower by over 0.1 eV for 29 (18%), by 1.12 eV at most, and only a higher one for 25. It found one for 1 of the 2 that had none.", "In 14 random cases with no spin in the narrower cells, VASP's r²SCAN+rVV10 gave the saddles' heights over their two ends within 0.008 eV of this program's on average (1.0% of their mean size), and 0.04 eV at worst."], "search": "The learned potential PET-MAD relaxed 56 starts, and then 32 changes to the lowest. The starts brought the free molecule down onto the layer or into a hole in it, or took its poses from the clean face, so a lower form may lie behind a barrier. Some were set aside, as one of the slab's atoms left its site (2 starts); a spectator rose out of contact with the slab (2 starts); it bonded to a spectator (2 starts). Another learned potential relaxed the lowest again. DFT relaxed 4 of the proposed structures.", "reaction": "Si2Cl6(g) → Si2Cl6*", "its_energy_eV": {"covered": {"rev-vdW-DF2": -0.54, "r²SCAN+rVV10": -0.68, "optB88-vdW": -0.76, "RPBE": 0.67, "range": "1.43 eV, 216% of their mean size (0.22 eV without RPBE)", "signs": "differ, but only by RPBE's"}, "clean": {"rev-vdW-DF2": -0.56, "r²SCAN+rVV10": -0.66, "optB88-vdW": -0.72, "RPBE": 0.4}}, "rise_from_the_clean_face_eV": {"rev-vdW-DF2": 0.02, "r²SCAN+rVV10": -0.02, "optB88-vdW": -0.04, "RPBE": 0.27, "range": "0.31 eV, of values near zero (0.06 eV without RPBE)", "signs": "differ, but only by RPBE's"}, "in_rev-vdW-DF2": {"bonded": "no bond to the slab", "bonded_on_the_clean_face": "no bond to the slab", "bonds_to_the_slab_Å": "none, and the nearest contact is 3.17 Å", "own_bonds_Å": {"Cl1–Si2": 2.04, "Si2–Cl3": 2.04, "Si2–Cl4": 2.05, "Si2–Si5": 2.37, "Si5–Cl6": 2.07, "Si5–Cl7": 2.04, "Si5–Cl8": 2.08}, "bader_charge_e": 0.1, "bader_charges_e": {"Cl1": -0.7, "Si2": 2.24, "Cl3": -0.7, "Cl4": -0.71, "Si5": 2.06, "Cl6": -0.7, "Cl7": -0.7, "Cl8": -0.69}, "work_function_eV": {"the_layer_alone": 6.68, "with_it": 6.28}, "wavenumbers_cm-1": "16 17 24 30 35 56 62 87 93 115 130 136 166 170 196 200 226 323 428 516 554 580 583 584", "to_the_nearest_spectators_Å": ["Si5–F(l) 3.11", "Cl8–F(l) 3.13", "Cl6–F(l) 3.22"], "structure_Å": "Cl1 0.00 0.00 4.45; Si2 -1.56 -1.27 4.77; Cl3 -1.03 -3.20 4.37; Cl4 -2.16 -1.13 6.72; Si5 -3.40 -0.64 3.40; Cl6 -2.88 0.99 2.24; Cl7 -5.03 -0.14 4.52; Cl8 -3.97 -2.23 2.20; F(l) -0.97 -1.38 1.60; F(l) -7.01 -1.83 1.61; F(l) -5.96 1.69 1.60"}, "run_times": ["a search for a fragment's layers with the learned potential PET-MAD (120 atoms): 2,787 s on 16 vCPUs (AMD EPYC).", "anneals by molecular dynamics, and relaxations with a learned potential, and not DFT (104 atoms): 129 s on one shared H100.", "relaxations with a learned potential, and not DFT, 2 runs (104 to 112 atoms): 2 s each on one shared H100.", "rev-vdW-DF2 relaxation of a slab in our DFT code, 5 runs (104 to 112 atoms): 118 to 702 s each on 16 vCPUs (AMD EPYC, Intel Xeon).", "rev-vdW-DF2 single point on a slab in our DFT code, with a search for lower electronic states, 4 runs (104 to 112 atoms): 127 to 425 s each on 16 vCPUs (AMD EPYC, Intel Xeon).", "a search for a fragment's poses with the learned potential PET-MAD (104 atoms): 406 s on 16 vCPUs (AMD EPYC).", "a search for a fragment's poses among spectators with the learned potential PET-MAD (112 atoms): 390 s on 16 vCPUs (Intel Xeon).", "r²SCAN+rVV10 single point on a slab in our DFT code, with a search for lower electronic states, 2 runs (104 to 112 atoms): 174 to 723 s each on 16 vCPUs (AMD EPYC, Intel Xeon).", "optB88-vdW single point on a slab in our DFT code, with a search for lower electronic states, 2 runs (104 to 112 atoms): 43 to 65 s each on 16 vCPUs (AMD EPYC).", "RPBE single point on a slab in our DFT code, with a search for lower electronic states, 2 runs (104 to 112 atoms): 37 to 95 s each on 16 vCPUs (AMD EPYC, Intel Xeon).", "rev-vdW-DF2 force constants of an adsorbate by finite differences in our DFT code, 2 runs (112 atoms): 550 to 1,178 s each on 16 vCPUs (AMD EPYC, Intel Xeon)."]}